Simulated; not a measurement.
{"formula": "Sc2S3", "space_group": "R-3c", "property": "electric field gradients and quadrupole couplings", "method": {"name": "r²SCAN", "program": "dft", "known_error": "In our tests on 74 crystals, 83 quadrupole couplings of various elements lay typically 10% from the measured ones, and within 25% four times in five, though small ones can be far off."}, "notes": ["The gradients are for atoms at rest. Vzz is the tensor's principal value of largest size. A coupling is the size of eQVzz/h, for the isotope's tabulated quadrupole moment Q (Stone, IAEA, INDC(NDS)-0833, 2021).", "The remaining notes are on the crystal's structure and ground state.", "The gap in r²SCAN is typically 20 to 30% too narrow, by our tests."], "caution": "The crystal's structure or ground state is in some doubt; see the notes after the results.", "values": {"sites": {"Sc": {"Vzz_1e21_V_per_m2": -0.078, "asymmetry": 0.0, "Vzz_axis": "along c", "isotope": "45Sc", "quadrupole_coupling_size_MHz": 0.418, "highest_NQR_line_MHz": 0.089}, "S": {"Vzz_1e21_V_per_m2": -3.08, "asymmetry": 0.16, "isotope": "33S", "quadrupole_coupling_size_MHz": 5.17, "highest_NQR_line_MHz": 2.6}}}, "structure": {"cell": {"a": 6.452, "c": 17.621}, "sites": [["Sc", "12c", 0, 0, 0.1537], ["S", "18e", 0.3087, 0, 0.25]], "relaxed_in": "r²SCAN", "starting_structure": "a calculated one from the Alexandria database"}, "ground_state": {"method": "r²SCAN", "program": "dft", "energy_above_hull_meV_per_atom": 37, "magnetic_order": "none"}, "notes_on_the_results": {"notes": ["The remaining notes are on the crystal's structure and ground state.", "The crystal lies 37 meV per atom above another structure of this formula, one from the Materials Project in space group Fddd."]}, "run_times": {"this_property": ["r²SCAN single point with electric field gradients (10 atoms, 6×6×6 k-mesh): 5 s on 4 vCPUs (AMD EPYC)."]}}